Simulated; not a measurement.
{"formula": "KIO3", "space_group": "R3", "property": "Raman spectrum", "method": {"name": "harmonic modes at Γ, from force constants, Born charges and Raman tensors by perturbation theory in r²SCAN, with Placzek's formula for a powder's areas at 532 nm and 300 K, off resonance", "program": "The DFT code, with our own scripts for the modes, their symmetries and their areas", "known_error": "In our tests on 40 insulators, half of 110 measured Raman lines were met within 1.4%, and nine in ten within 7%; the line of largest area was the one that is measured strongest in 8 of 10 crystals (whose spectra we took from memory), and no efficiency was set against a measured one."}, "notes": ["Strongest means of largest area. Widths aren't calculated, and a narrow line may stand taller.", "A mode whose frequency is imaginary or zero has no Raman strength.", "Only a few kinds of bond are examined in naming a mode's motion, so it may also stretch others.", "A negative frequency is an imaginary one.", "Stability away from Γ wasn't calculated.", "The values leave out spin–orbit coupling.", "The remaining notes are on the crystal's structure and ground state.", "The gap in r²SCAN is typically 20 to 30% too narrow, by our tests.", "With spin–orbit coupling a gap in r²SCAN is usually too narrow, so it needn't be nearer the real one than the gap without."], "caution": "Some of these results are doubtful; see the notes after them.", "structure": {"cell": {"a": 12.571, "c": 7.798}, "sites": [["K", "3a", 0, 0, 0], ["K", "9b", 0.0098, 0.5204, 0.0014], ["I", "3a", 0, 0, 0.5081], ["I", "9b", 0.157, 0.334, 0.8366], ["O", "9b", 0.0364, 0.8944, 0.6172], ["O", "9b", 0.0484, 0.7749, 0.9861], ["O", "9b", 0.0839, 0.4157, 0.5743], ["O", "9b", 0.1844, 0.0585, 0.2701]], "relaxed_in": "r²SCAN", "starting_structure": "a calculated one from the Materials Project"}, "values": {"lines_allowed_by_symmetry": 38, "strongest_line_cm-1": 751, "strongest_line_percent_of_area": 33, "strongest_line_efficiency_1e-9_per_cm_per_sr": 1000, "total_efficiency_1e-9_per_cm_per_sr": 3100, "lines": [{"frequency_cm-1": -15, "symmetry": "E", "area_percent_of_strongest": null, "kinetic_energy_and_motion": "O 64%, K 25%"}, {"frequency_cm-1": 57, "symmetry": "A", "area_percent_of_strongest": 3, "kinetic_energy_and_motion": "I 50%, O 34%, K 16%; shifts IO₃ groups"}, {"frequency_cm-1": 64, "symmetry": "A", "area_percent_of_strongest": 11, "kinetic_energy_and_motion": "K 50%, I 25%, O 24%"}, {"frequency_cm-1": 70, "symmetry": "E", "area_percent_of_strongest": "<1", "kinetic_energy_and_motion": "I 54%, O 28%, K 19%; shifts IO₃ groups"}, {"frequency_cm-1": 77, "symmetry": "E", "area_percent_of_strongest": 1, "kinetic_energy_and_motion": "K 66%, I 20%"}, {"frequency_cm-1": 78, "symmetry": "A", "area_percent_of_strongest": "<1", "kinetic_energy_and_motion": "K 44%, I 30%, O 26%"}, {"frequency_cm-1": 79, "symmetry": "E", "area_percent_of_strongest": 2, "kinetic_energy_and_motion": "K 51%, O 28%, I 20%"}, {"frequency_cm-1": 86, "symmetry": "A", "area_percent_of_strongest": 4, "kinetic_energy_and_motion": "K 58%, O 25%, I 16%"}, {"frequency_cm-1": 90, "symmetry": "E", "area_percent_of_strongest": 2, "kinetic_energy_and_motion": "K 41%, I 30%, O 29%"}, {"frequency_cm-1": 94, "symmetry": "A", "area_percent_of_strongest": 4, "kinetic_energy_and_motion": "K 64%, O 21%, I 15%"}, {"frequency_cm-1": 103, "symmetry": "A", "area_percent_of_strongest": 2, "kinetic_energy_and_motion": "O 48%, I 28%, K 24%"}, {"frequency_cm-1": 108, "symmetry": "E", "area_percent_of_strongest": 6, "kinetic_energy_and_motion": "O 49%, K 31%, I 20%"}, {"frequency_cm-1": 119, "symmetry": "A", "area_percent_of_strongest": 16, "kinetic_energy_and_motion": "O 86%; turns IO₃ groups"}, {"frequency_cm-1": 127, "symmetry": "E", "area_percent_of_strongest": "<1", "kinetic_energy_and_motion": "O 49%, K 40%"}, {"frequency_cm-1": 133, "symmetry": "E", "area_percent_of_strongest": 2, "kinetic_energy_and_motion": "K 54%, O 30%, I 16%"}, {"frequency_cm-1": 140, "symmetry": "A", "area_percent_of_strongest": 2, "kinetic_energy_and_motion": "K 61%, O 29%"}, {"frequency_cm-1": 162, "symmetry": "E", "area_percent_of_strongest": "<1", "kinetic_energy_and_motion": "O 37%, I 32%, K 31%"}, {"frequency_cm-1": 163, "symmetry": "A", "area_percent_of_strongest": "<1", "kinetic_energy_and_motion": "O 65%, K 33%; turns IO₃ groups"}, {"frequency_cm-1": 167, "symmetry": "E", "area_percent_of_strongest": 1, "kinetic_energy_and_motion": "O 68%, K 18%; turns IO₃ groups"}, {"frequency_cm-1": 169, "symmetry": "A", "area_percent_of_strongest": "<1", "kinetic_energy_and_motion": "O 54%, I 30%, K 16%; turns IO₃ groups"}, {"frequency_cm-1": 181, "symmetry": "A", "area_percent_of_strongest": "<1", "kinetic_energy_and_motion": "O 59%, I 35%; turns IO₃ groups"}, {"frequency_cm-1": 189, "symmetry": "E", "area_percent_of_strongest": 5, "kinetic_energy_and_motion": "O 68%, I 29%; turns IO₃ groups"}, {"frequency_cm-1": 294, "symmetry": "E", "area_percent_of_strongest": 5, "kinetic_energy_and_motion": "O 90%; bends IO₃ groups"}, {"frequency_cm-1": 313, "symmetry": "A", "area_percent_of_strongest": "<1", "kinetic_energy_and_motion": "O 91%; bends IO₃ groups"}, {"frequency_cm-1": 320, "symmetry": "E", "area_percent_of_strongest": 3, "kinetic_energy_and_motion": "O 91%; bends IO₃ groups"}, {"frequency_cm-1": 323, "symmetry": "A", "area_percent_of_strongest": "<1", "kinetic_energy_and_motion": "O 89%; bends IO₃ groups"}, {"frequency_cm-1": 328, "symmetry": "E", "area_percent_of_strongest": 3, "kinetic_energy_and_motion": "O 93%; bends IO₃ groups"}, {"frequency_cm-1": 341, "symmetry": "A", "area_percent_of_strongest": 3, "kinetic_energy_and_motion": "O 83%, I 16%; bends IO₃ groups"}, {"frequency_cm-1": 359, "symmetry": "A", "area_percent_of_strongest": "<1", "kinetic_energy_and_motion": "O 84%; bends IO₃ groups"}, {"frequency_cm-1": 367, "symmetry": "E", "area_percent_of_strongest": 4, "kinetic_energy_and_motion": "O 87%; bends IO₃ groups"}, {"frequency_cm-1": 720, "symmetry": "E", "area_percent_of_strongest": 81, "kinetic_energy_and_motion": "O 87%; stretches I–O antisymmetrically"}, {"frequency_cm-1": 727, "symmetry": "A", "area_percent_of_strongest": 3, "kinetic_energy_and_motion": "O 89%; stretches I–O"}, {"frequency_cm-1": 728, "symmetry": "E", "area_percent_of_strongest": 20, "kinetic_energy_and_motion": "O 88%; stretches I–O"}, {"frequency_cm-1": 751, "symmetry": "A", "area_percent_of_strongest": 100, "kinetic_energy_and_motion": "O 92%; stretches I–O symmetrically"}, {"frequency_cm-1": 762, "symmetry": "A", "area_percent_of_strongest": 3, "kinetic_energy_and_motion": "O 86%; stretches I–O antisymmetrically"}, {"frequency_cm-1": 763, "symmetry": "E", "area_percent_of_strongest": "<1", "kinetic_energy_and_motion": "O 86%; stretches I–O antisymmetrically"}, {"frequency_cm-1": 797, "symmetry": "E", "area_percent_of_strongest": 11, "kinetic_energy_and_motion": "O 91%; stretches I–O"}, {"frequency_cm-1": 797, "symmetry": "A", "area_percent_of_strongest": 1, "kinetic_energy_and_motion": "O 92%; stretches I–O"}], "optical_modes_by_where_symmetry_allows_them": {"Raman and infrared": "19A + 19E"}, "mean_electronic_permittivity": 3.26}, "ground_state": {"method": "r²SCAN", "program": "dft", "energy_above_hull_meV_per_atom": 0, "magnetic_order": "none"}, "notes_on_the_results": {"notes": ["The line at 720 cm⁻¹ is 81% as strong as the strongest, so a small error could make them change places.", "In the vibration at 751 cm⁻¹, with the largest move of an atom taken as 0.1 Å, the first-order changes of length include +0.08 to +0.11 Å for I–O (1.81 to 1.82 Å long) and −0.05 to −0.01 Å for K–O (2.75 to 3.23 Å long, and changing most at 2.75).", "For the three strongest lines, the sites with at least 15% of the kinetic energy are: O4 (29%), O3 (26%) and O1 (24%) in the A line at 751 cm⁻¹; O2 (42%) and O3 (30%) in the E line at 720 cm⁻¹; O4 (38%) and O1 (35%) in the E line at 728 cm⁻¹. An element's sites are numbered in the structure's order.", "The lowest frequency is too near zero to tell whether the crystal would distort, since for such a vibration a real one under 28 cm⁻¹ can't be told from an imaginary one.", "Polar modes are given at their transverse frequencies, with only the Raman area that is scattered within about 15 cm⁻¹ of those. Their longitudinal and oblique waves scatter at other frequencies, up to 815 cm⁻¹, and are left out of the lines, the total and the shares."]}, "run_times": {"this_property": ["r²SCAN DFPT Γ-point phonons, permittivity and Born charges with their ground state (20 atoms, 3×3×3 k-mesh, further k-points of its own for the field's response): 78 s on 16 vCPUs (Intel Xeon).", "r²SCAN DFPT Raman tensors and χ⁽²⁾ with their ground state (20 atoms, 2×2×2 k-mesh, 4×4×4 k-mesh for the density and further k-points of its own for the field's response): 2.5 min on 16 vCPUs (Intel Xeon).", "Together these used 62 vCPU-minutes."]}}